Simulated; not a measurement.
{"formula": "Cs2Co3(N3)8", "space_group": "P2_1/c", "property": "electric field gradients and quadrupole couplings", "method": {"name": "r²SCAN", "program": "dft", "known_error": "In our tests on 74 crystals, none a known magnet or with a U, 83 quadrupole couplings lay typically 10% from the measured ones, but small ones can be far off, and in four salts with nearly degenerate d orbitals Fe's Mössbauer splittings were mostly 1.6 to 3 times too large."}, "notes": ["The gradients are for atoms at rest. Vzz is the tensor's principal value of largest size. A coupling is the size of eQVzz/h, for the isotope's tabulated quadrupole moment Q (Stone, IAEA, INDC(NDS)-0833, 2021). A site's number counts its element's sites in the structure's order.", "The gradients are those of the magnetic state, whose order, uneven filling of the orbitals or slight distortion can give a site a gradient or an asymmetry that the structure's symmetry forbids. Where it makes a site's atoms differ, the largest is given. An NQR line leaves out the hyperfine field of that order, which would split it.", "The remaining notes are on the crystal's structure and ground state.", "r²SCAN makes azides too stable beside N₂. So an azide can seem stable though the real one would release energy by giving off N₂.", "r²SCAN can choose the wrong magnetic order, or give one to a crystal that really has none."], "caution": "Some of these results are doubtful; see the notes after them.", "structure": {"cell": {"a": 11.443, "b": 5.578, "c": 15.91, "beta": 115.82}, "sites": [["Cs", "4e", 0.4538, 0.1391, 0.8436], ["Co", "2a", 0, 0, 0], ["Co", "4e", -0.0016, 0.5007, 0.8936], ["N", "4e", 0.1073, 0.6843, 0.6244], ["N", "4e", 0.1023, 0.6814, 0.4395], ["N", "4e", 0.1103, 0.1662, 0.5295], ["N", "4e", 0.1261, 0.2405, 0.2846], ["N", "4e", 0.1366, 0.1343, 0.7286], ["N", "4e", 0.1263, 0.1145, 0.3431], ["N", "4e", 0.2082, 0.6416, 0.4454], ["N", "4e", 0.2171, 0.6548, 0.6799], ["N", "4e", 0.2266, 0.1474, 0.5681], ["N", "4e", 0.3104, 0.6046, 0.4509], ["N", "4e", 0.3232, 0.6264, 0.7349], ["N", "4e", 0.3375, 0.1258, 0.6061]], "relaxed_in": "r²SCAN", "starting_structure": "a measured one from the Crystallography Open Database"}, "values": {"sites": {"Cs": {"Vzz_1e21_V_per_m2": 4.96, "asymmetry": 0.2, "isotope": "133Cs", "quadrupole_coupling_size_MHz": 0.412, "highest_NQR_line_MHz": 0.088}, "Co1": {"Vzz_1e21_V_per_m2": -9.39, "asymmetry": 0.4, "Vzz_axis": "towards a neighbouring N", "isotope": "59Co", "quadrupole_coupling_size_MHz": 95.4, "highest_NQR_line_MHz": 20.1}, "Co2": {"Vzz_1e21_V_per_m2": 9.22, "asymmetry": 0.82, "Vzz_axis": "at 46° to its shortest bond (to N)", "isotope": "59Co", "quadrupole_coupling_size_MHz": 93.6, "highest_NQR_line_MHz": 18.6}, "N1": {"Vzz_1e21_V_per_m2": 6.31, "asymmetry": 0.14, "isotope": "14N", "quadrupole_coupling_size_MHz": 3.12, "highest_NQR_line_MHz": 2.45}, "N2": {"Vzz_1e21_V_per_m2": 6.57, "asymmetry": 0.1, "isotope": "14N", "quadrupole_coupling_size_MHz": 3.25, "highest_NQR_line_MHz": 2.51}, "N3": {"Vzz_1e21_V_per_m2": 6.88, "asymmetry": 0.01, "isotope": "14N", "quadrupole_coupling_size_MHz": 3.4, "highest_NQR_line_MHz": 2.56}, "N4": {"Vzz_1e21_V_per_m2": -0.69, "asymmetry": 0.42, "isotope": "14N", "quadrupole_coupling_size_MHz": 0.34, "highest_NQR_line_MHz": 0.29}, "N5": {"Vzz_1e21_V_per_m2": 5.11, "asymmetry": 0.28, "isotope": "14N", "quadrupole_coupling_size_MHz": 2.53, "highest_NQR_line_MHz": 2.07}, "N6": {"Vzz_1e21_V_per_m2": 3.75, "asymmetry": 0.43, "isotope": "14N", "quadrupole_coupling_size_MHz": 1.85, "highest_NQR_line_MHz": 1.59}, "N7": {"Vzz_1e21_V_per_m2": -0.8, "asymmetry": 0.11, "isotope": "14N", "quadrupole_coupling_size_MHz": 0.397, "highest_NQR_line_MHz": 0.309}, "N8": {"Vzz_1e21_V_per_m2": -0.85, "asymmetry": 0.35, "isotope": "14N", "quadrupole_coupling_size_MHz": 0.419, "highest_NQR_line_MHz": 0.351}, "N9": {"Vzz_1e21_V_per_m2": -0.91, "asymmetry": 0.3, "isotope": "14N", "quadrupole_coupling_size_MHz": 0.452, "highest_NQR_line_MHz": 0.373}, "N10": {"Vzz_1e21_V_per_m2": -2.5, "asymmetry": 0.27, "isotope": "14N", "quadrupole_coupling_size_MHz": 1.23, "highest_NQR_line_MHz": 1.01}, "N11": {"Vzz_1e21_V_per_m2": -2.8, "asymmetry": 0.41, "isotope": "14N", "quadrupole_coupling_size_MHz": 1.38, "highest_NQR_line_MHz": 1.18}, "N12": {"Vzz_1e21_V_per_m2": 1.01, "asymmetry": 0.35, "isotope": "14N", "quadrupole_coupling_size_MHz": 0.502, "highest_NQR_line_MHz": 0.42}}}, "ground_state": {"method": "r²SCAN", "program": "dft", "energy_above_hull_meV_per_atom": 349, "magnetic_order": "antiferromagnetic"}, "notes_on_the_results": {"notes": ["By Löwdin's projections, Co1's d orbitals hold 7.33 electrons, and dxy + dx²−y² − (dxz + dyz)/2 − dz² is −0.51, with z along the axis of Vzz; Co2's d orbitals hold 7.31 electrons, and dxy + dx²−y² − (dxz + dyz)/2 − dz² is +0.36, with z along the axis of Vzz. These counts move charge from anions to cations, so they compare only between sites with like neighbours, and to about 0.03 electron. A positive imbalance makes Vzz more positive, but uneven p orbitals, which aren't counted, often outweigh it.", "Where the asymmetry is near 1, Vzz's sign and axis say little.", "The remaining notes are on the crystal's structure and ground state.", "Without a U, the gap in r²SCAN of a compound with moments on an open d shell can be several times too narrow."]}, "run_times": {"this_property": ["r²SCAN single point with electric field gradients, with its SCF unconverged, 2 runs (58 atoms, 48 k-points, spin-polarised): 16 to 33 min each on 16 vCPUs (Intel Xeon).", "r²SCAN single point with electric field gradients (58 atoms, 48 k-points, spin-polarised): 28 min on 32 vCPUs (Intel Xeon).", "r²SCAN single point, with its SCF unconverged (58 atoms, 48 k-points, spin-polarised): 17 min on 16 vCPUs (Intel Xeon).", "r²SCAN single point (58 atoms, 48 k-points, spin-polarised): 19 min on 32 vCPUs (Intel Xeon).", "Together these used 43 vCPU-hours."]}}